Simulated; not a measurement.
{"material": "amorphous SiO₂/largely crystalline HfO₂ with an oxide layer of 50% Al and 50% B", "family": "dipole layers between amorphous silica and largely crystalline hafnia", "design": {"dopant": "Al", "codopant": "B", "share": 50}, "added_cations_1e14_per_cm2": {"Al": 3.63, "B": 3.63}, "method": "Learned potentials made this structure. NEP89 quenched the two films, and PET-MAD relaxed them, and then, with every mass set to 25 u, melted the middle of the stack at 5000 K, held it at 3200 K for 4.5 ps, cooled it to 1400 K in 9 ps and then to 100 K, and relaxed it. r²SCAN at 500 eV (PAW, Γ point, dipole correction) then relaxed it for up to 12 steps, towards 0.12 eV/Å. Atoms tagged 0 stayed where the potentials put them, and those tagged 2 moved as one body. The undoped stacks' and crystalline oxides' values were calculated beforehand in the DFT code, with the same PAW files. A threshold shift is the vacuum step of a blank, which is the same stack with a layer of HfO₂, less this stack's.", "check_against_measurements": "This method missed its check: for six elements, differences between mean shifts were 0.32 V off, where 0.25 was allowed and predicting no change gives 0.44. That supports a large change's direction, and not its size. The other quantities are unchecked. Measured with Al alone, in other stacks: +40 mV for each 10¹⁴/cm² (Suarez-Segovia et al., IEEE Electron Device Letters), and +0.12 V for 0.56 nm of its oxide (Zheng et al., IEEE Transactions on Electron Devices, 2022). No measured shift was compared for B.", "limits": "There is no silicon channel, gate metal or fixed charge, and the layer was put at the interface by hand. The potentials have no explicit long-range electrostatics. PET-MAD's energies favour large dipoles more than r²SCAN's do, so it probably exaggerates differences between layers. The slab's free faces can set its gap. The melt's height is fixed by an assumed volume for each oxide, which the added thickness mostly repeats.", "note": "This is one small glass. Its step scatters from glass to glass by 0.6 to 1.2 V, depending on the layer, so only the mean of many is a prediction. A state's shares are as the DFT code divides it among the atoms, and another division would give other shares.", "zero_of_the_shifts": "The blank only adds HfO₂ to HfO₂, which should shift nothing, yet its vacuum step lies 0.26 ± 0.05 V from that of the stack with no layer, for an unknown cause. So the zero of these shifts is unsure by about that much, and those from the blank were mostly more negative than the measured ones.", "threshold_shift_of_all_cells_V": {"mean": 0.003, "standard_error": 0.094, "cells": 128, "mean_from_the_stack_with_no_layer": 0.268}, "r2SCAN": {"vacuum_step_hafnia_less_silica_eV": -2.949, "slab_gap_eV": 3.464, "highest_filled_state_shares": {"O": 0.95, "Si": 0.02, "Hf": 0.0, "Al": 0.02, "B": 0.01}, "lowest_empty_state_shares": {"O": 0.39, "Si": 0.0, "Hf": 0.61, "Al": 0.0, "B": 0.0}, "threshold_shift_V": 1.247, "largest_force_left_eV_per_angstrom": 0.112, "dopants": {"Al": {"effective_coordination_number": 4.05, "oxygen_bond_angstrom": 1.788, "share_of_its_oxygens_on_Si": 0.13, "share_of_its_oxygens_on_Hf": 0.67}, "B": {"effective_coordination_number": 2.9, "oxygen_bond_angstrom": 1.381, "share_of_its_oxygens_on_Si": 0.33, "share_of_its_oxygens_on_Hf": 0.42}}, "Si_O_Si_bridges": 43, "oxygens_on_one_Si": 10, "O_O_bonds": 0}, "structure_from_the_learned_potentials": {"cell_angstrom": [10.5, 10.5, 28.0], "elements": "O O O O O Si Si Si Si O Si Si O O O O O O O O Si Si O O Si Si O O O O Si O O Si Si O O Si O O Si Si Si Si O Si O O O O O O Si Si O O O Si O O O O O Si O O O O O Si O O Hf O Hf Hf Hf Hf O O O O O O O O O O O Hf O O O O O O O O O O O O O O Hf Hf Hf O O O O O Hf Hf Hf O O O O O Hf Hf Hf Hf Hf Hf O Hf O Hf Hf O O O O O Hf Hf O O Hf O O O Al O O O Al Al O O O B O O O B B O O O Al B", "tags": "01101001111001001110010101100011110000111111101110000111000000000011100122111121112121122122212112121221121221212121121212212222112211112122211211111111111111111111", "positions_angstrom": [[1.5, 6.109, 8.347], [8.544, 1.497, 11.851], [8.836, 9.484, 11.049], [9.453, 1.032, 5.02], [1.276, 9.566, 10.852], [4.208, 8.184, 6.026], [9.647, 2.476, 5.815], [1.845, 5.854, 13.483], [10.344, 8.779, 11.088], [3.744, 9.83, 10.502], [8.072, 4.73, 9.289], [3.072, 6.487, 8.214], [7.533, 4.379, 7.717], [2.255, 4.265, 13.784], [8.498, 3.562, 5.402], [2.8, 2.696, 7.34], [2.305, 1.543, 9.63], [0.238, 2.719, 10.418], [4.655, 5.057, 11.4], [9.347, 2.106, 7.378], [7.524, 4.675, 6.13], [9.491, 2.788, 11.446], [7.769, 8.031, 7.459], [2.503, 4.132, 10.236], [6.704, 9.218, 7.489], [0.009, 6.642, 8.664], [9.934, 6.281, 15.998], [3.265, 4.152, 5.255], [8.193, 6.123, 5.746], [9.105, 8.671, 5.219], [1.832, 2.709, 10.613], [4.9, 8.786, 14.496], [8.941, 0.826, 9.487], [6.154, 5.704, 11.486], [9.963, 10.041, 5.532], [0.976, 9.902, 5.012], [5.645, 8.907, 6.304], [2.952, 1.328, 8.204], [6.815, 4.706, 12.562], [0.313, 3.779, 15.554], [9.994, 5.062, 14.924], [3.218, 5.462, 10.847], [8.05, 0.381, 10.762], [1.453, 2.862, 13.445], [10.156, 8.234, 12.631], [2.338, 2.895, 5.783], [6.409, 0.343, 10.552], [3.539, 6.606, 9.741], [9.489, 5.455, 9.008], [3.351, 7.867, 7.379], [0.69, 3.065, 5.651], [9.98, 10.101, 7.154], [4.397, 5.188, 5.894], [5.07, 10.276, 9.665], [5.812, 9.084, 8.85], [2.221, 2.276, 12.124], [5.934, 4.643, 5.69], [2.359, 10.478, 5.628], [3.961, 5.355, 7.462], [3.424, 9.337, 5.206], [2.252, 0.192, 7.26], [2.692, 1.472, 5.033], [4.458, 0.77, 8.468], [8.807, 7.499, 6.352], [10.143, 7.243, 7.216], [4.354, 6.725, 5.279], [10.39, 7.671, 9.909], [8.443, 3.64, 10.474], [6.918, 5.628, 10.023], [9.003, 0.622, 7.936], [7.481, 0.161, 7.506], [9.778, 9.753, 14.466], [3.997, 4.966, 22.559], [5.147, 3.215, 22.984], [7.874, 8.566, 18.77], [5.754, 3.432, 17.326], [0.361, 6.486, 17.691], [0.131, 10.201, 17.837], [10.397, 3.225, 22.988], [7.302, 1.83, 17.064], [4.072, 6.845, 19.348], [1.856, 4.996, 17.405], [2.705, 3.223, 22.934], [1.782, 1.685, 14.584], [5.468, 4.966, 21.17], [1.688, 3.036, 19.233], [8.908, 9.265, 17.035], [5.466, 8.468, 21.167], [10.394, 10.224, 22.982], [4.847, 9.496, 16.458], [7.952, 10.222, 22.933], [7.994, 8.472, 20.976], [5.468, 1.469, 21.165], [6.835, 10.338, 19.275], [2.702, 10.22, 22.93], [9.916, 4.516, 18.291], [1.56, 10.304, 19.322], [2.746, 1.475, 20.975], [2.839, 10.12, 15.425], [2.744, 8.473, 20.97], [5.126, 1.087, 16.697], [5.144, 10.218, 22.98], [5.142, 6.716, 22.982], [9.2, 6.969, 18.734], [6.694, 4.712, 14.508], [1.332, 10.224, 21.457], [3.048, 1.362, 18.867], [7.995, 4.97, 20.978], [10.393, 6.721, 22.984], [5.514, 3.411, 15.42], [7.95, 6.725, 22.933], [9.347, 10.103, 19.303], [6.586, 3.219, 21.458], [8.126, 1.353, 18.923], [1.336, 3.225, 21.459], [3.854, 7.87, 17.113], [6.733, 6.721, 19.265], [7.997, 1.474, 20.977], [6.301, 8.342, 17.405], [7.954, 3.222, 22.934], [3.178, 4.982, 18.898], [3.995, 8.468, 22.556], [9.245, 8.471, 22.561], [8.093, 5.137, 18.824], [6.582, 6.718, 21.458], [9.248, 4.971, 22.562], [2.701, 6.723, 22.926], [4.0, 1.468, 22.558], [1.593, 6.64, 19.377], [0.644, 3.24, 17.4], [6.583, 10.22, 21.458], [0.216, 8.473, 21.171], [4.183, 3.006, 18.68], [7.119, 3.209, 19.284], [1.899, 1.261, 16.951], [9.879, 1.644, 17.83], [9.249, 1.474, 22.562], [2.797, 8.387, 18.813], [0.218, 1.477, 21.171], [2.746, 4.968, 20.973], [1.331, 6.722, 21.454], [4.791, 5.225, 17.651], [7.966, 8.464, 13.955], [0.216, 4.972, 21.169], [5.276, 6.913, 17.997], [0.235, 5.746, 13.659], [2.49, 7.074, 14.329], [1.12, 8.416, 17.533], [8.315, 9.511, 15.411], [6.238, 7.774, 13.73], [6.216, 6.512, 14.905], [10.376, 3.039, 12.881], [6.076, 7.21, 12.096], [9.362, 8.802, 13.576], [2.816, 9.386, 12.62], [8.578, 4.436, 14.632], [3.936, 10.1, 18.417], [2.616, 9.599, 11.322], [6.453, 0.997, 16.405], [7.246, 4.774, 17.128], [6.825, 10.423, 15.643], [2.219, 6.128, 11.925], [3.123, 8.704, 14.13], [2.21, 0.852, 15.565]]}, "structure_after_r2SCAN": {"cell_angstrom": [10.5, 10.5, 28.0], "elements": "O O O O O Si Si Si Si O Si Si O O O O O O O O Si Si O O Si Si O O O O Si O O Si Si O O Si O O Si Si Si Si O Si O O O O O O Si Si O O O Si O O O O O Si O O O O O Si O O Hf O Hf Hf Hf Hf O O O O O O O O O O O Hf O O O O O O O O O O O O O O Hf Hf Hf O O O O O Hf Hf Hf O O O O O Hf Hf Hf Hf Hf Hf O Hf O Hf Hf O O O O O Hf Hf O O Hf O O O Al O O O Al Al O O O B O O O B B O O O Al B", "tags": "01101001111001001110010101100011110000111111101110000111000000000011100122111121112121122122212112121221121221212121121212212222112211112122211211111111111111111111", "positions_angstrom": [[1.5, 6.109, 8.347], [8.552, 1.488, 11.84], [8.851, 9.483, 11.067], [9.453, 1.032, 5.02], [1.275, 9.565, 10.839], [4.208, 8.184, 6.026], [9.647, 2.476, 5.815], [1.858, 5.77, 13.454], [10.352, 8.766, 11.064], [3.75, 9.816, 10.496], [8.087, 4.714, 9.272], [3.072, 6.487, 8.214], [7.533, 4.379, 7.717], [2.256, 4.188, 13.79], [8.498, 3.562, 5.402], [2.8, 2.696, 7.34], [2.283, 1.503, 9.623], [0.247, 2.744, 10.403], [4.683, 5.018, 11.381], [9.347, 2.106, 7.378], [7.524, 4.675, 6.13], [9.497, 2.772, 11.424], [7.769, 8.031, 7.459], [2.554, 4.086, 10.199], [6.704, 9.218, 7.489], [0.008, 6.632, 8.653], [9.942, 6.188, 15.945], [3.265, 4.152, 5.255], [8.193, 6.123, 5.746], [9.105, 8.671, 5.219], [1.841, 2.69, 10.583], [4.905, 8.686, 14.453], [8.953, 0.812, 9.491], [6.174, 5.677, 11.454], [9.963, 10.041, 5.532], [0.976, 9.902, 5.012], [5.645, 8.907, 6.304], [2.952, 1.328, 8.204], [6.838, 4.691, 12.544], [0.302, 3.698, 15.52], [10.0, 4.975, 14.863], [3.248, 5.416, 10.816], [8.05, 0.371, 10.756], [1.459, 2.792, 13.41], [10.179, 8.186, 12.601], [2.338, 2.895, 5.783], [6.413, 0.338, 10.548], [3.548, 6.589, 9.741], [9.505, 5.434, 9.005], [3.351, 7.867, 7.379], [0.69, 3.065, 5.651], [9.98, 10.101, 7.154], [4.397, 5.188, 5.894], [5.07, 10.272, 9.654], [5.815, 9.079, 8.852], [2.23, 2.236, 12.089], [5.934, 4.643, 5.69], [2.359, 10.478, 5.628], [3.961, 5.355, 7.462], [3.424, 9.337, 5.206], [2.252, 0.192, 7.26], [2.692, 1.472, 5.033], [4.458, 0.77, 8.468], [8.807, 7.499, 6.352], [10.143, 7.243, 7.216], [4.354, 6.725, 5.279], [10.383, 7.657, 9.9], [8.446, 3.624, 10.466], [6.942, 5.619, 10.009], [9.003, 0.622, 7.936], [7.481, 0.161, 7.506], [9.78, 9.718, 14.43], [4.04, 4.844, 22.497], [5.19, 3.093, 22.922], [7.898, 8.445, 18.701], [5.759, 3.328, 17.262], [0.379, 6.376, 17.626], [0.149, 10.096, 17.785], [10.44, 3.103, 22.926], [7.309, 1.712, 17.012], [4.092, 6.741, 19.288], [1.877, 4.884, 17.341], [2.748, 3.101, 22.872], [1.787, 1.604, 14.542], [5.511, 4.845, 21.108], [1.708, 2.931, 19.182], [8.912, 9.175, 16.981], [5.51, 8.346, 21.105], [10.437, 10.102, 22.92], [4.854, 9.392, 16.401], [7.995, 10.1, 22.871], [8.037, 8.35, 20.914], [5.511, 1.348, 21.103], [6.864, 10.221, 19.223], [2.745, 10.098, 22.868], [9.939, 4.405, 18.237], [1.582, 10.198, 19.263], [2.789, 1.353, 20.913], [2.847, 10.03, 15.373], [2.788, 8.352, 20.908], [5.118, 0.988, 16.657], [5.187, 10.097, 22.918], [5.185, 6.595, 22.92], [9.214, 6.852, 18.663], [6.704, 4.647, 14.477], [1.376, 10.103, 21.395], [3.071, 1.256, 18.797], [8.039, 4.849, 20.916], [10.436, 6.599, 22.922], [5.512, 3.323, 15.371], [7.994, 6.603, 22.871], [9.372, 9.977, 19.248], [6.629, 3.097, 21.396], [8.145, 1.237, 18.86], [1.379, 3.103, 21.397], [3.868, 7.765, 17.058], [6.752, 6.6, 19.205], [8.04, 1.352, 20.915], [6.31, 8.233, 17.36], [7.997, 3.1, 22.873], [3.191, 4.875, 18.833], [4.038, 8.346, 22.494], [9.288, 8.35, 22.499], [8.117, 5.019, 18.758], [6.625, 6.596, 21.396], [9.291, 4.849, 22.5], [2.744, 6.602, 22.864], [4.043, 1.346, 22.496], [1.62, 6.514, 19.316], [0.664, 3.129, 17.338], [6.626, 10.098, 21.396], [0.26, 8.352, 21.109], [4.198, 2.901, 18.623], [7.146, 3.092, 19.235], [1.92, 1.168, 16.896], [9.904, 1.539, 17.801], [9.292, 1.352, 22.5], [2.819, 8.277, 18.752], [0.261, 1.355, 21.109], [2.789, 4.847, 20.911], [1.374, 6.601, 21.393], [4.807, 5.122, 17.595], [7.987, 8.404, 13.91], [0.26, 4.851, 21.107], [5.29, 6.809, 17.936], [0.244, 5.673, 13.611], [2.498, 6.986, 14.31], [1.13, 8.305, 17.497], [8.323, 9.434, 15.364], [6.264, 7.7, 13.695], [6.284, 6.459, 14.892], [10.385, 2.984, 12.871], [6.082, 7.179, 12.065], [9.385, 8.759, 13.534], [2.813, 9.314, 12.591], [8.585, 4.355, 14.574], [3.956, 9.988, 18.375], [2.617, 9.569, 11.296], [6.444, 0.889, 16.361], [7.266, 4.656, 17.069], [6.816, 10.312, 15.603], [2.236, 6.043, 11.906], [3.129, 8.611, 14.077], [2.222, 0.763, 15.504]]}, "run_times": ["melt and quench of 2 cells with the learned potential PET-MAD, 64 runs (164 atoms): 2,103 to 6,297 s each on 4 vCPUs (AMD EPYC, Intel Xeon).", "r²SCAN relaxation, 128 runs (164 atoms): 118 to 925 s each on 16 vCPUs (AMD EPYC, Intel Xeon).", "HSE06 single point, 4 runs (164 atoms): 369 to 558 s each on 16 vCPUs (AMD EPYC)."]}